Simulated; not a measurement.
{"formula": "CdZnTiO4", "space_group": "Cmcm", "property": "relaxed structure and formation energy", "method": {"name": "r²SCAN", "program": "dft", "known_error": "On oxides and halides in our tests, it missed measured formation enthalpies by 0.07 eV per atom and volumes by 1% on average. Its competing phases and elements may have used any of our builds. Put on one zero, their energies agreed within 0.13 meV per atom in nine of ten, but about one magnetic run in fifty ended in another state."}, "notes": ["A learned potential took the relaxation's first steps, and DFT finished it. No distortion of lower symmetry was looked for, except any that an order of spins or orbitals brings, so the crystal may be unstable against one.", "The hull is built from a list of measured and predicted phases of these elements, in the same method. Most of those were relaxed by a learned potential and then loosely by DFT, which in a few left the potential's cell as it was.", "In our tests the cohesive energies of 22 transition metals missed by 0.4 eV per atom on average, and a compound carries its elements' errors in proportion.", "A label such as O1 counts that element's sites, in the structure's order.", "The formation energy is relative to hcp Cd, hcp Zn, ω-Ti (lower in r²SCAN than its usual form) and O₂ molecules.", "Our list of phases has no other structure of this formula, so none was compared.", "In a wide-gap oxide of Ti, V, Nb, Ta, Mo or W, the gap in r²SCAN is typically 0 to 15% below the measured edge of absorption, by our tests."], "values": {"formation_energy_eV_per_atom": -2.204, "energy_above_hull_meV_per_atom": 83, "cohesive_energy_eV_per_atom": 4.86, "band_gap_eV": 3.09, "gap_is_direct": false, "least_direct_gap_eV": 3.33, "density_g_per_cm3": 5.35, "volume_Å3_per_atom": 12.85, "magnetic_order": "none", "dimensions_of_bonding": 3, "is_polar": false, "nearest_neighbours_Å": {"Ti–O": 1.81, "Zn–O": 1.91, "Cd–O": 2.29}, "neighbours": {"Cd": "6 O (2 at 2.29 and 4 at 2.32 Å) [CdO₆ octahedron]", "Zn": "4 O (2 at 1.91 and 2 at 2.07 Å) [ZnO₄, with angles of 84, 109 and 127°]", "Ti": "4 O (2 at 1.81 and 2 at 1.84 Å) [TiO₄ tetrahedron, angles 97 to 114°]", "O1": "1 Ti at 1.81 Å, 1 Zn at 1.91 Å (Ti–O–Zn 120°) and 1 Cd at 2.29 Å", "O2": "1 Ti at 1.84 Å, 1 Zn at 2.07 Å and 2 Cd at 2.32 Å"}, "shortest_distances_of_other_pairs_Å": {"Zn–Ti": 2.76, "Cd–Cd": 3.22, "Cd–Zn": 3.53, "Cd–Ti": 3.65}, "lowest_mixture_of_other_formulas": [{"formula": "CdTiO3", "space_group": "R-3", "share_of_atoms": 0.714, "formation_energy_eV_per_atom": -2.547, "structure_is_from": "the Materials Project"}, {"formula": "ZnO", "space_group": "P6_3mc", "share_of_atoms": 0.286, "formation_energy_eV_per_atom": -1.636, "structure_is_from": "the Materials Project"}], "energy_above_that_mixture_meV_per_atom": 83}, "structure": {"cell": {"a": 6.087, "b": 9.168, "c": 6.446}, "sites": [["Cd", "4a", 0, 0, 0], ["Zn", "4c", 0, 0.342, 0.25], ["Ti", "4c", 0, 0.6428, 0.25], ["O", "8f", 0, 0.2492, 0.5148], ["O", "8g", 0.2273, 0.5098, 0.25]], "relaxed_in": "r²SCAN", "before_relaxation": {"source": "a calculated one from the Alexandria database", "space_group": "Cmcm", "cell": {"a": 6.185, "b": 9.3, "c": 6.527}, "sites": [["Cd", "4a", 0, 0, 0], ["Zn", "4c", 0, 0.3426, 0.25], ["Ti", "4c", 0, 0.6423, 0.25], ["O", "8f", 0, 0.2501, 0.516], ["O", "8g", 0.2272, 0.5107, 0.25]]}}, "notes_on_the_results": {"notes": ["Through its 6 O, Cd shares edges with 2 Cd, and corners with 6 Zn and 6 Ti. Through its 4 O, Zn shares an edge with 1 Ti, and corners with 6 Cd and 2 Ti. Through its 4 O, Ti shares an edge with 1 Zn, and corners with 6 Cd and 2 Zn.", "No moments survive from a start with parallel spins.", "The band gap is indirect, from the zone-boundary point k = (0, 1, 0) to Γ. The least direct gap lies at Γ. Here k is in the reciprocal axes of the conventional cell."]}, "run_times": {"relaxation_and_ground_state": ["The learned potential PET-MAD, first guess at the structure, which DFT may not use (14 atoms): 9 s on 4 vCPUs (AMD EPYC).", "r²SCAN single point, 2 runs (14 atoms): 26 s (48 k-points, spin-polarised) and 29 s (192 k-points) on 4 vCPUs (Intel Xeon).", "r²SCAN relaxation (14 atoms, 48 k-points, 5 steps): 14 s on 4 vCPUs (Intel Xeon).", "r²SCAN single point with band energies, 2 runs (14 atoms, 48 k-points): 14 s (bands at 8 k-points) and 20 s (bands at 76 k-points) on 4 vCPUs (Intel Xeon).", "Together these used 7.5 vCPU-minutes."]}}